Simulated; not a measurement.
{"formula": "Sc2PtCu2", "space_group": "Immm", "property": "optical response and colour of a metal", "method": {"name": "r²SCAN", "program": "dft", "known_error": "In our tests on 21 metals, its reflectance near 633 nm missed the measured one by 4 percentage points in the median, but by 19 to 28 in copper, TiN and AuAl₂, and in an earlier test by 38 in VN."}, "notes": ["The spectrum is that of independent particles, without local fields or spin–orbit coupling. The free electrons' damping isn't calculated, but taken as 0.1 eV. The transitions between bands are smeared by 0.1 eV, and their lifetimes, which would smooth peaks and dips, are left out.", "A reflectance is a flat surface's at normal incidence, and the colour is that of its mirror reflection in daylight. They and ε are means over polarisations. The film is free-standing and has that mean ε, and the sunlight is AM1.5G. The sphere is far smaller than the wavelength, and a value for a range is a mean over photon energy. The dip is the lowest clear local minimum from 390 to 750 nm, and its place is only rough.", "r²SCAN puts the filled d bands of Cu too high, so any transitions from them begin too low, in a true metal by some tenths of an eV.", "The lowest plasmon is taken as the first energy at which ε₁ rises through zero with an ε₂ under 2, or under 5 if that zero is sharp. The strongest peak of energy loss can lie far higher. Over 8 eV ε₁ often grazes zero, so the plasmon can be many eV wide, and another zero could have counted. Its energy hasn't been tested against measurement."], "values": {"unscreened_plasma_energy_of_free_electrons_eV": 4.33, "least_unscreened_plasma_energy_over_polarisations_eV": 3.76, "polarisation_of_plasmon_and_onset": "along c", "lowest_plasmon_eV": 12.41, "interband_onset_eV": null, "reflectance_percent": {"450 nm": 41, "550 nm": 49, "633 nm": 56, "650 nm": 57}, "permittivity_at_633_nm": {"ε1": -3.6, "ε2": 16}, "dip_in_reflectance": {"wavelength_nm": 460, "reflectance_percent": 41}, "interband_ε2": {"0.5 eV": 47, "0.75 eV": 36, "1 eV": 25, "1.25 eV": 27, "1.5 eV": 24, "2 eV": 15, "3 eV": 13, "5 eV": 7.8}, "plasmonic_quality_−ε1/ε2_at_633_nm": 0.23, "colour_CIELAB": {"L*": 76, "a*": 2, "b*": 9, "C*": 9}, "sunlight_absorbed_by_an_opaque_piece_percent": 43, "daylight_through_a_10_nm_film_percent": 32, "width_of_hyperbolic_range_eV": 0.0, "absorption_of_a_small_sphere_in_water_um2_per_um3": {"400 to 700 nm": 18, "700 to 1350 nm": 5.4}, "mean_interband_ε2_from_800_to_2500_nm": 31}, "structure": {"cell": {"a": 3.925, "b": 5.778, "c": 7.266}, "sites": [["Sc", "4i", 0, 0, 0.2792], ["Pt", "2b", 0, 0.5, 0.5], ["Cu", "4g", 0, 0.2988, 0]], "relaxed_in": "r²SCAN", "starting_structure": "a calculated one from the Alexandria database"}, "ground_state": {"method": "r²SCAN", "program": "dft", "energy_above_hull_meV_per_atom": 93, "magnetic_order": "none"}, "notes_on_the_results": {"notes": ["The free electrons' plasma energy is 4.33 eV (4.2 along a, 3.8 along b and 5.0 along c). The plasmon is given for light polarised along c, where the crystal conducts best. That polarisation's ε₁ first rises through zero at 2.50 eV, but with an ε₂ of 8.7 that is too damped to count as a plasmon. The lowest zero that is sharp, or has little loss, is the plasmon at 12.41 eV.", "Up to 8 eV, the mean ε₂ of the transitions between bands has a local peak of 14 at 3.1 eV. For light polarised along c, the ε₂ of the transitions between bands is already over 1 at 0.3 eV, the lowest energy that is looked at, so no onset is given. A clear window, in which it stays under 1 just above the plasmon, is looked for only where the plasmon lies under 5 eV.", "At 633 nm, by axis, ε is −6.3 + 17i along a, 1.0 + 18i along b and −5.5 + 12i along c. Depending on the polarisation, it reflects 60% along a, 51% along b and 57% along c, a contrast of 9 points.", "The absorption of a small sphere of it in water has no strong, clear peak between 0.5 and 5 eV, but rises to 65 μm² per μm³ by 5 eV. The sphere's plasmon needs ε₁ near −3.5 and a small ε₂.", "From 0.89 eV to 2.38 eV, ε₁ is negative for one polarisation and positive for another, and that is the widest of several such stretches. But to count as hyperbolic it has to be larger in size than ε₂ in both, and no such range is 0.05 eV wide. Within that stretch it comes nearest at 1.12 eV, where ε is 11 + 28i along a, 6.8 + 26i along b and −24 + 31i along c."]}, "run_times": {"this_property": ["r²SCAN single point with independent-particle optics (5 atoms, 768 k-points, 384-point k-mesh for the optics, 81 bands, k·p interpolation between the k-points): 87 s on 4 vCPUs (Intel Xeon)."]}}